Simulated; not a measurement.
{"formula": "TiTaNb14", "space_group": "Cmmm", "property": "electric field gradients and quadrupole couplings", "method": {"name": "r²SCAN", "program": "dft", "known_error": "In our tests on 74 crystals, 83 quadrupole couplings of various elements lay typically 10% from the measured ones, and within 25% four times in five, though small ones can be far off."}, "notes": ["Spin–orbit coupling is left out, which can move the gradients at and beside Ta. In our tests it moved some heavy elements' by next to nothing, and Bi's in Bi₂Se₃ by over half."], "caution": "Some of these results are doubtful; see the notes after them.", "values": {"sites": null}, "structure": {"cell": {"a": 6.609, "b": 9.334, "c": 9.314}, "sites": [["Ti", "2a", 0, 0, 0], ["Ta", "2b", 0.5, 0, 0], ["Nb", "2c", 0.5, 0, 0.5], ["Nb", "2d", 0, 0, 0.5], ["Nb", "4e", 0.25, 0.25, 0], ["Nb", "4f", 0.25, 0.25, 0.5], ["Nb", "8n", 0, 0.2486, 0.2449], ["Nb", "8o", 0.2506, 0, 0.2526]], "relaxed_in": "r²SCAN", "starting_structure": "a calculated one from the Alexandria database"}, "ground_state": {"method": "r²SCAN", "program": "dft", "energy_above_hull_meV_per_atom": 8, "magnetic_order": "none"}, "notes_on_the_results": {"notes": ["The gradients are for atoms at rest. Vzz is the tensor's principal value of largest size, in 10²¹ V/m², and η its asymmetry. C_Q is the size of eQVzz/h, for ⁹³Nb, which has spin 9/2 and Q = −320 mb (Stone, IAEA, INDC(NDS)-0833, 2021). A site's number counts its element's sites in the structure's order. None is given as a value, since a gradient at Nb didn't settle.", "The gradient at Nb1 didn't settle, since its Vzz of about +0.24 changes by 0.22 on a coarser mesh of k-points.", "At Nb2, Vzz = +1.16 along a and η = 0.15, so ⁹³Nb has C_Q = 9.00 MHz and its highest NQR line at 1.50 MHz. A coarser mesh of k-points changes it by 21%.", "At Nb3, Vzz = −2.31 at 65° to its shortest bond (to Nb) and η = 0.35, so ⁹³Nb has C_Q = 17.9 MHz and its highest NQR line at 2.95 MHz. A coarser mesh of k-points changes it by 7%.", "At Nb4, Vzz = +1.23 towards a neighbouring Nb and η = 0.73, so ⁹³Nb has C_Q = 9.55 MHz and its highest NQR line at 1.52 MHz. A coarser mesh of k-points changes it by 11%.", "At Nb5, Vzz = +1.09 at 52° to its shortest bond (to Nb) and η = 0.45, so ⁹³Nb has C_Q = 8.46 MHz and its highest NQR line at 1.39 MHz. A coarser mesh of k-points changes it by 6%.", "At Nb6, Vzz = +1.73 along its bonds to Nb and Ti and η = 0.27, so ⁹³Nb has C_Q = 13.4 MHz and its highest NQR line at 2.22 MHz.", "By Löwdin's projections, Nb3's d orbitals hold 4.42 electrons, and dxy + dx²−y² − (dxz + dyz)/2 − dz² is −0.01, with z along the axis of Vzz; Nb4's d orbitals hold 4.32 electrons, and dxy + dx²−y² − (dxz + dyz)/2 − dz² is −0.02, with z along the axis of Vzz; Nb6's d orbitals hold 4.37 electrons, and dxy + dx²−y² − (dxz + dyz)/2 − dz² is +0.01, with z along the axis of Vzz. These counts move charge from anions to cations, so they compare only between sites with like neighbours, and to about 0.03 electron. A positive imbalance makes Vzz more positive, but uneven p orbitals, which aren't counted, often outweigh it.", "Vzz at other sites: Ti −0.46, Ta −1.84 (with η = 0.91, so of unsure sign). Vzz at Ta is unsure, since it changes much with the k-points.", "At another element's site that isn't called unsure, a coarser mesh of k-points may change the gradient by up to a quarter, or by 0.04 × 10²¹ V/m² where it is small."]}, "run_times": {"this_property": ["r²SCAN single point with electric field gradients, 2 runs (16 atoms): 22 s (360 k-points) and 31 s (847 k-points) on 16 vCPUs (Intel Xeon).", "r²SCAN single point (16 atoms, 768 k-points): 21 s on 16 vCPUs (AMD EPYC).", "Together these used 20 vCPU-minutes."]}}